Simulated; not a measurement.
{"formula": "Rh6PtGa", "space_group": "C2/m", "property": "Bader charges", "method": {"name": "r²SCAN, with Bader's analysis of the density", "program": "our DFT code", "known_error": "In our tests on over 100 crystals, our DFT code's and VASP's mean charges of an element differed by 0.01 e in the median, and by about 0.3 e at most, in perchlorates, where our DFT code's match a calculation with all the electrons."}, "notes": ["Sites are numbered by element in the order of the structure's list, and are given only where an element's atoms differ by 0.05 e or more.", "A Bader charge is not an oxidation state: in a salt it's usually smaller, and in an alloy it also counts how the atoms share the space.", "Our own script averages the atoms' charges, and gives any maximum of the density on a bond between two like atoms of a non-metal or metalloid to those atoms.", "Electrons between the atoms, as in an electride, count as an atom's unless the density has a maximum there.", "The values leave out spin–orbit coupling."], "structure": {"cell": {"a": 8.518, "b": 3.836, "c": 7.653, "beta": 116.92}, "sites": [["Rh", "4i", 0.2461, 0, 0.8685], ["Rh", "4i", 0.2512, 0, 0.3784], ["Rh", "4i", 0.4998, 0, 0.2521], ["Pt", "2a", 0, 0, 0], ["Ga", "2c", 0, 0, 0.5]], "relaxed_in": "r²SCAN", "starting_structure": "a calculated one from the Alexandria database"}, "values": {"mean_charges_e": {"Rh": -0.06, "Pt": -0.33, "Ga": 0.67}, "charges_of_unlike_sites_e": {"Rh1": -0.01, "Rh2": -0.13, "Rh3": -0.03}, "mean_basin_volumes_Å3": {"Rh": 14.1, "Pt": 15.8, "Ga": 10.8}}, "ground_state": {"method": "r²SCAN", "program": "our DFT code", "energy_above_hull_meV_per_atom": 25, "magnetic_order": "none"}, "run_times": {"this_property": ["Our DFT code, r²SCAN single point with Bader charges (8 atoms, 882 k-points): 17 s on 16 vCPUs (AMD EPYC)."]}}